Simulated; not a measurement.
{"formula": "MoO2(HPO4)·H2O", "space_group": "P2_1/m", "property": "lattice thermal conductivity", "of": {"temperature_K": 300}, "method": {"name": "harmonic phonons by finite displacements in r²SCAN+rVV10", "program": "Our DFT code for the forces and phonopy 4.13 for the interpolation, with our own scripts for the force constants and sums", "known_error": "In our tests of r²SCAN, 11 of 136 crystals with a measured structure had an imaginary mode, and in 7 crystals whose lowest mode was at 20i to 73i cm⁻¹, VASP's lay within 9 cm⁻¹ of it."}, "notes": ["Wavevectors q are in the reciprocal axes of the conventional cell.", "The remaining notes are on the crystal's structure and ground state.", "In a wide-gap oxide of Ti, V, Nb, Ta, Mo or W, the gap in r²SCAN+rVV10 is typically 0 to 15% below the measured edge of absorption, by our tests."], "caution": "Some of these results are doubtful; see the notes after them.", "structure": {"cell": {"a": 6.652, "b": 6.317, "c": 6.994, "beta": 110.7}, "sites": [["Mo", "2e", 0.2228, 0.25, 0.3351], ["H", "2e", 0.5008, 0.25, 0.8021], ["H", "2e", 0.7542, 0.25, 0.2047], ["H", "2e", 0.8429, 0.25, 0.4445], ["P", "2e", 0.8394, 0.25, 0.8342], ["O", "2e", 0.0421, 0.25, 0.0184], ["O", "2e", 0.2896, 0.25, 0.5952], ["O", "2e", 0.4603, 0.25, 0.2989], ["O", "2e", 0.6458, 0.25, 0.9125], ["O", "2e", 0.8841, 0.25, 0.325], ["O", "4f", 0.1765, 0.5602, 0.3073]], "relaxed_in": "r²SCAN+rVV10", "starting_structure": "a measured one, of the deuterated compound, from the Crystallography Open Database"}, "values": {"conductivity_W_per_m_K": null}, "ground_state": {"method": "r²SCAN+rVV10", "program": "our DFT code", "energy_above_hull_meV_per_atom": 0, "magnetic_order": "none"}, "notes_on_the_results": {"notes": ["No conductivity was calculated, since the Boltzmann equation needs every phonon to be real.", "There are imaginary modes at 8 of the 8 wavevectors that were calculated. The lowest calculated mode is 223i cm⁻¹ at q = (1/2, 0, 1/2). It has 76% of its kinetic energy on H and 23% on O, and moves the atoms mostly along b. H moves furthest. So the crystal would distort at 0 K, unless zero-point motion prevents it. Heat can make such a structure stable, which harmonic phonons can't show."]}, "run_times": {"this_property": ["Our DFT code, r²SCAN+rVV10 single point (24 atoms, 48 k-points): 16 s on 4 vCPUs (AMD EPYC).", "Our DFT code, r²SCAN+rVV10 single point, 191 runs: from 5 s (24 atoms, 48 k-points) to 24 s (48 atoms, 24 k-points) on 16 vCPUs, summing to 41 min.", "Our DFT code, r²SCAN DFPT permittivity and Born charges with their ground state (24 atoms, 36 k-points, further k-points of its own for the field's response): 21 s on 16 vCPUs (AMD EPYC).", "phonopy, phonon spectrum and thermal properties from given force constants (24 atoms): 8 s on 4 vCPUs (AMD EPYC).", "phonopy, phonon density of states from given force constants (24 atoms): 4 s on 4 vCPUs (AMD EPYC).", "Together these used 11 vCPU-hours."]}}